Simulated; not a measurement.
{"formula": "CsNaGe2", "space_group": "P2_1/c", "property": "Bader charges", "method": {"name": "r²SCAN, with Bader's analysis of the density", "program": "our DFT code", "known_error": "In our tests on over 100 crystals, our DFT code's and VASP's mean charges of an element differed by 0.01 e in the median, and by about 0.3 e at most, in perchlorates, where our DFT code's match a calculation with all the electrons."}, "notes": ["Sites are numbered by element in the order of the structure's list, and are given only where an element's atoms differ by 0.05 e or more.", "A Bader charge is not an oxidation state: in a salt it's usually smaller, and in an alloy it also counts how the atoms share the space.", "Our own script averages the atoms' charges, and gives any maximum of the density on a bond between two like atoms of a non-metal or metalloid to those atoms.", "The remaining notes are on the crystal's structure and ground state.", "The gap in r²SCAN is typically 20 to 30% too narrow, by our tests."], "values": {"mean_charges_e": {"Cs": 0.71, "Na": 0.81, "Ge": -0.76}, "charges_of_unlike_sites_e": {"Ge1": -0.77, "Ge2": -0.75, "Ge3": -0.7, "Ge4": -0.81}, "mean_basin_volumes_Å3": {"Cs": 42.5, "Na": 10.6, "Ge": 38.1}}, "structure": {"cell": {"a": 8.519, "b": 9.766, "c": 13.372, "beta": 111.51}, "sites": [["Cs", "4e", 0.0075, 0.0187, 0.2772], ["Cs", "4e", 0.1517, 0.2052, 0.0339], ["Na", "4e", 0.4456, 0.6016, 0.8978], ["Na", "4e", 0.4513, 0.5351, 0.3143], ["Ge", "4e", 0.2672, 0.5988, 0.0595], ["Ge", "4e", 0.288, 0.6917, 0.6729], ["Ge", "4e", 0.3148, 0.6645, 0.4907], ["Ge", "4e", 0.4413, 0.222, 0.3539]], "relaxed_in": "r²SCAN", "starting_structure": "a calculated one from the Materials Project"}, "ground_state": {"method": "r²SCAN", "program": "our DFT code", "energy_above_hull_meV_per_atom": 0, "magnetic_order": "none"}, "run_times": {"this_property": ["Our DFT code, r²SCAN single point with Bader charges (32 atoms, 40 k-points): 39 s on 16 vCPUs (AMD EPYC)."]}}